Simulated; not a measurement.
{"formula": "Pd8Sb2Te", "space_group": "C2/m", "property": "electric field gradients and quadrupole couplings", "method": {"name": "r²SCAN", "program": "our DFT code", "known_error": "In our tests on 74 crystals, 83 quadrupole couplings of various elements lay typically 10% from the measured ones, and within 25% four times in five, though small ones can be far off."}, "notes": ["The gradients are for atoms at rest. Vzz is the tensor's principal value of largest size. A coupling is the size of eQVzz/h, for the isotope's tabulated quadrupole moment Q (Stone, IAEA, INDC(NDS)-0833, 2021). A site's number counts its element's sites in the structure's order.", "Spin–orbit coupling is left out, which can move the gradients at and beside Sb and Te. In our tests it moved some heavy elements' by next to nothing, and Bi's in Bi₂Se₃ by over half.", "At Pd1, Pd2, Pd3 and Pd4, a coarser mesh of k-points may change the gradient by up to a quarter, or by 0.04 × 10²¹ V/m² where it is small."], "caution": "Some of these results are doubtful; see the notes after them.", "structure": {"cell": {"a": 14.711, "b": 4.267, "c": 6.455, "beta": 111.66}, "sites": [["Pd", "4i", 0.0951, 0, 0.4476], ["Pd", "4i", 0.1685, 0, 0.9323], ["Pd", "4i", 0.3164, 0, 0.7353], ["Pd", "4i", 0.4755, 0, 0.2447], ["Sb", "4i", 0.3134, 0, 0.3236], ["Te", "2a", 0, 0, 0]], "relaxed_in": "r²SCAN", "starting_structure": "a calculated one from the Alexandria database"}, "values": {"sites": {"Pd1": {"Vzz_1e21_V_per_m2": 3.22, "asymmetry": 0.83, "isotope": "105Pd", "quadrupole_coupling_size_MHz": 51.3, "highest_NQR_line_MHz": 14.0}, "Pd2": {"Vzz_1e21_V_per_m2": -0.51, "asymmetry": 0.56, "isotope": "105Pd", "quadrupole_coupling_size_MHz": 8.13, "highest_NQR_line_MHz": 2.31}, "Pd3": {"Vzz_1e21_V_per_m2": -2.76, "asymmetry": 0.08, "isotope": "105Pd", "quadrupole_coupling_size_MHz": 44.0, "highest_NQR_line_MHz": 13.2}, "Pd4": {"Vzz_1e21_V_per_m2": 4.94, "asymmetry": 0.05, "isotope": "105Pd", "quadrupole_coupling_size_MHz": 78.9, "highest_NQR_line_MHz": 23.7}, "Sb": {"Vzz_1e21_V_per_m2": 4.88, "asymmetry": 0.7, "Vzz_axis": "towards a neighbouring Pd", "isotope": "121Sb", "quadrupole_coupling_size_MHz": 64.1, "highest_NQR_line_MHz": 17.8}, "Te": {"Vzz_1e21_V_per_m2": null}}}, "ground_state": {"method": "r²SCAN", "program": "our DFT code", "energy_above_hull_meV_per_atom": 39, "magnetic_order": "none"}, "notes_on_the_results": {"notes": ["In 10²¹ V/m², Vzz comes out as −3.79 (asymmetry 0.48) at Te. That isn't given as a value, since it changes much with the k-points.", "By Löwdin's projections, Sb's p orbital along the axis of Vzz holds 1.07 electrons, and the two across it 1.13 each on average. These counts move charge from anions to cations, so they compare only between sites with like neighbours, and to about 0.03 electron. In our tests an imbalance of under 0.2 electron followed the gradient poorly.", "The gradient at Pd1, Pd2, Pd3 and Pd4 is what is left of large parts that cancel. In our repeats of gradients over 0.3 × 10²¹ V/m² that passed our other checks, our DFT code's and VASP's sizes differed by over a quarter at 3 of 36 sites of Pd and 12 of 55 of Pt.", "Where the asymmetry is near 1, Vzz's sign and axis say little."]}, "run_times": {"this_property": ["Our DFT code, r²SCAN single point with electric field gradients, 2 runs (11 atoms): 18 s (480 k-points) and 25 s (1,080 k-points) on 16 vCPUs (AMD EPYC).", "Our DFT code, r²SCAN single point (11 atoms, 480 k-points): 28 s on 16 vCPUs (Intel Xeon).", "Together these used 19 vCPU-minutes."]}}